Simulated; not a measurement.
{"formula": "RuS2", "space_group": "Pa-3", "property": "a calculation that gave no result", "of": "the paramagnet's gap, local moments and mass enhancement, from its d electrons' repulsion", "method": {"name": "DFT+DMFT, starting from the crystal as relaxed in r²SCAN", "program": "Quantum ESPRESSO 7.5", "settings": {"double_counting": "fixed", "kelvin": 600, "anion_u": true}, "in_general": "Dynamical mean-field theory solves open d shells' density–density repulsion by quantum Monte Carlo, without magnetic order, spin–orbit coupling or correlations between atoms. It starts from DFT, with a fixed U lowering anions' p levels. U is from linear response (±0.5 eV), and J 70% of the atom's. Gaps are mostly within 1 eV of measurement (Fe₂O₃'s is nearly doubled), γ within about threefold. Some Mott insulators stay metallic. Its bands are r²SCAN's, or PBEsol's if that loop fails, lets a d count run away or loses a high spin. In our tests its gaps on r²SCAN's and PBEsol's bands differed by up to about 0.8 eV, either way. On r²SCAN's its γ was lower in 9 of 10 metals, typically by 15%, and so further below measurement in 8. On r²SCAN's bands over a third of the high-spin oxides of Mn, Fe and Co didn't settle, and so got no values. On PBEsol's, the fluoride MnF₂'s gap is 2 to 4 eV too narrow. Quantum ESPRESSO gives the bands and U. TRIQS gives the orbitals and lattice sums, and w2dynamics the Monte Carlo, which TRIQS repeats. Our own scripts run the loop, fit the self-energy, and derive gaps, masses and γ."}, "notes": ["Its times may leave out other runs that it had begun."], "structure": {"cell": {"a": 5.632}, "sites": [["Ru", "4a", 0, 0, 0], ["S", "8c", 0.3878, 0.3878, 0.3878]], "relaxed_in": "r²SCAN", "starting_structure": "a measured one from the Crystallography Open Database"}, "notes_on_the_results": {"notes": ["In PBEsol without spin, the d shell of Ru has under 0.25 states in the nearest 1.5 eV of the filled bands or of the empty ones. That is this method's cut-off, so it finds no open shell to correlate."]}, "run_times": {"this_calculation": ["Quantum ESPRESSO, PBEsol ground state with its orbital projections (12 atoms): 10 s on 16 vCPUs (AMD EPYC)."]}}